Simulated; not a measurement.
{"formula": "Rb4MgCd3Cl12", "space_group": "Im-3m", "property": "effective masses", "method": {"name": "r²SCAN+rVV10 without spin–orbit coupling or phonons, as the bare bands' conductivity masses, averaged over each edge's carriers at 300 K", "program": "The DFT code and BoltzTraP2 26.3.1", "known_error": "In our tests against HSE06 with spin–orbit coupling, r²SCAN's mean masses were 8% off for the electrons of 12 semiconductors and 13% off for the holes of nine, which were mostly too light."}, "notes": ["The distance to the next band is the least at one k-point, among the states within 0.1 eV of the edge.", "The calculated cell is nearly 4 copies of a smaller one. That folds the bands, so the next band can be the same one, brought from another wavevector.", "The remaining notes are on the crystal's structure and ground state.", "The gap of a halide in r²SCAN+rVV10 is typically 25 to 35% too narrow, by our tests."], "structure": {"cell": {"a": 10.255}, "sites": [["Rb", "8c", 0.25, 0.25, 0.25], ["Mg", "2a", 0, 0, 0], ["Cd", "6b", 0, 0.5, 0.5], ["Cl", "12d", 0.25, 0, 0.5], ["Cl", "12e", 0.2435, 0, 0]], "relaxed_in": "r²SCAN+rVV10", "starting_structure": "a calculated one from the Alexandria database"}, "values": {"electron_mass_mₑ": 0.32, "electron_density_of_states_mass_mₑ": 0.32, "effective_density_of_conduction_states_at_300_K_per_cm3": 4.5e+18, "distance_to_the_next_conduction_band_eV": 2.86, "hole_mass_mₑ": 0.87, "hole_density_of_states_mass_mₑ": 0.8, "effective_density_of_valence_states_at_300_K_per_cm3": 1.8e+19, "distance_to_the_next_valence_band_eV": 0.15}, "ground_state": {"method": "r²SCAN+rVV10", "program": "dft", "energy_above_hull_meV_per_atom": 21, "magnetic_order": "none"}, "run_times": {"this_property": ["r²SCAN+rVV10 single point with band energies (20 atoms, 3×3×3 k-mesh, bands at 10 k-points): 32 s on 4 vCPUs (AMD EPYC).", "r²SCAN+rVV10 single point with band energies, 5 runs (20 atoms, 3×3×3 k-mesh): from 12 s (bands at 11 k-points) to 70 s (bands at 320 k-points) on 16 vCPUs, summing to 2.6 min.", "BoltzTraP2, band interpolation and Boltzmann transport (20 atoms, 7 bands, 91 irreducible k-points): 5 s on 4 vCPUs (AMD EPYC).", "Together these used 44 vCPU-minutes."]}}